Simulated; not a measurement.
{"formula": "Tl3BiPu2S6", "space_group": "C2/m", "property": "relaxed structure and formation energy", "method": {"name": "r²SCAN+rVV10", "program": "dft", "known_error": "On compounds of Pa to Cm in our tests, with or without rVV10, it missed over 50 measured formation enthalpies by 0.07 to 0.08 eV per atom and 147 volumes by 2.2% on average."}, "notes": ["A learned potential took the relaxation's first steps, and DFT finished it. No distortion of lower symmetry was looked for, except any that an order of spins or orbitals brings, so the crystal may be unstable against one.", "The values with spin–orbit coupling rest on a further run, with no atom moved and the spins started along c. All the others leave it out. With Pa to Cm we haven't tested the coupling's effect on the formation energy against measurement, and it can differ much between functionals and between programs.", "The hull is built from a list of measured and predicted phases of these elements, in the same method. Most of those were relaxed by a learned potential and then loosely by DFT, which in a few left the potential's cell as it was.", "In our tests the cohesive energies of Th to Cm missed by up to 1 eV per atom.", "Without spin–orbit coupling, which lowers free atoms of Tl, Pb, Bi and Po, the cohesive energy is too high.", "The density takes Pu's mass number as 244.", "A label such as Tl1 counts that element's sites, in the structure's order.", "Our list of phases has no other structure of this formula, so none was compared.", "A partly filled 5f shell has several states in r²SCAN, and a calculation can end in one that is up to 0.1 eV per atom above the lowest, with another gap and another ranking of the magnetic orders.", "The moments on plutonium are the spins alone, without the orbital moment, which opposes the spin and is usually as large or larger. The real moments on plutonium, and their order, may be quite different, or they may vanish. With five 5f electrons plutonium's real moment is about 1 μB at most, and with six it is zero, so a larger spin here doesn't mean a larger real moment.", "Plutonium has no stable isotope, so this crystal is radioactive.", "Its two gaps alone don't show whether spin–orbit coupling has inverted the bands.", "With spin–orbit coupling a gap in r²SCAN+rVV10 is usually too narrow, unless the bands are inverted, so it needn't be nearer the real one than the gap without.", "r²SCAN+rVV10 can choose the wrong magnetic order, or give one to a crystal that really has none."], "structure": {"cell": {"a": 7.077, "b": 12.419, "c": 7.733, "beta": 108.12}, "sites": [["Tl", "2a", 0, 0, 0], ["Tl", "4g", 0, 0.3329, 0], ["Bi", "2d", 0, 0.5, 0.5], ["Pu", "4h", 0, 0.1665, 0.5], ["S", "4i", 0.2306, 0, 0.7057], ["S", "8j", 0.2367, 0.3323, 0.7046]], "relaxed_in": "r²SCAN+rVV10", "before_relaxation": {"source": "a calculated one from the Alexandria database", "space_group": "C2/m", "cell": {"a": 7.109, "b": 12.306, "c": 7.836, "beta": 107.55}, "sites": [["Tl", "2a", 0, 0, 0], ["Tl", "4g", 0, 0.3334, 0], ["Bi", "2d", 0, 0.5, 0.5], ["Pu", "4h", 0, 0.1667, 0.5], ["S", "4i", 0.223, 0, 0.6997], ["S", "8j", 0.2384, 0.3284, 0.7006]]}}, "values": {"formation_energy_eV_per_atom": -1.179, "energy_above_hull_meV_per_atom": 0, "cohesive_energy_eV_per_atom": 4.13, "band_gap_eV": 0.77, "gap_is_direct": true, "least_direct_gap_eV": 0.77, "density_g_per_cm3": 7.73, "volume_Å3_per_atom": 26.92, "magnetic_order": "antiferromagnetic", "kind_of_order_is_decided_in_this_method": true, "net_moment_μB_per_formula_unit": 0.0, "formation_energy_with_spin_orbit_eV_per_atom": -1.1, "band_gap_with_spin_orbit_eV": 0.33, "dimensions_of_bonding": 3, "is_polar": false, "nearest_neighbours_Å": {"Pu–S": 2.8, "Bi–S": 2.83, "Tl–S": 3.19}, "neighbours": {"Tl1": "6 S (2 at 3.19 and 4 at 3.22 Å) [TlS₆ octahedron, angles 79 to 101°]", "Tl2": "6 S (2 at 3.20 and 4 at 3.23 Å) [TlS₆ octahedron, angles 79 to 101°]", "Bi": "6 S (4 at 2.83 and 2 at 2.84 Å) [BiS₆ octahedron, angles 85 to 95°]", "Pu": "6 S (4 at 2.80 and 2 at 2.81 Å) [PuS₆ octahedron, angles 85 to 95°]", "S1": "2 Pu at 2.80 Å, 1 Bi at 2.84 Å and 3 Tl (1 at 3.19 and 2 at 3.23 Å)", "S2": "2 Pu at 2.80 and 2.81 Å, 1 Bi at 2.83 Å and 3 Tl (1 at 3.20, 1 at 3.22 and 1 at 3.23 Å)"}, "lowest_mixture_of_other_formulas": [{"formula": "Tl4Bi2S5", "space_group": "Pnma", "share_of_atoms": 0.458, "formation_energy_eV_per_atom": -0.49, "structure_is_from": "the Materials Project"}, {"formula": "TlPuS2", "space_group": "R-3m", "share_of_atoms": 0.333, "formation_energy_eV_per_atom": -1.515, "structure_is_from": "Alexandria"}, {"formula": "Pu2S3", "space_group": "Pnma", "share_of_atoms": 0.208, "formation_energy_eV_per_atom": -2.157, "structure_is_by_analogy": true}], "energy_above_that_mixture_meV_per_atom": 0}, "notes_on_the_results": {"notes": ["Through its 6 S, each Tl shares edges with 6 Tl, 2 Bi and 4 Pu, and corners with 2 Bi and 4 Pu. Through its 6 S, Bi shares edges with 6 Tl and 6 Pu, and corners with 6 Tl. Through its 6 S, Pu shares edges with 6 Tl, 3 Bi and 3 Pu, and corners with 6 Tl.", "The formation energy is relative to hcp Tl, rhombohedral Bi, distorted δ-Pu (not its usual form, antiferromagnetic in r²SCAN+rVV10, unlike the real metal) and orthorhombic S₈.", "Its gap is called direct or indirect in the zone of the magnetic cell, which is twice as large as the crystal's primitive cell and folds its bands. r²SCAN puts the filled 5f levels of plutonium too high and the empty ones too low, so the real gap may be much wider than r²SCAN's."]}, "run_times": {"relaxation_and_ground_state": ["The learned potential PET-OMat, first guess at the structure, which DFT may not use (12 atoms): 13 s on 4 vCPUs (AMD EPYC).", "r²SCAN+rVV10 single point (12 atoms, 30 k-points, spin-polarised): 60 s on 4 vCPUs (AMD EPYC).", "r²SCAN+rVV10 single point, 14 runs (spin-polarised): from 47 s (12 atoms, 63 k-points, light settings) to 2.3 min (24 atoms, 32 k-points, light settings) on 16 vCPUs, summing to 21 min.", "r²SCAN+rVV10 relaxation, 6 runs (spin-polarised): from 75 s (12 atoms, 135 k-points, 2 steps) to 6.3 min (24 atoms, 30 k-points, 7 steps) on 16 vCPUs, summing to 20 min.", "r²SCAN+rVV10 single point with band energies, 3 runs (24 atoms, spin-polarised): from 87 s (24 k-points, bands at 10 k-points) to 3.7 min (80 k-points, bands at 78 k-points) on 16 vCPUs (Intel Xeon), summing to 6.8 min.", "r²SCAN+rVV10+SOC single point with band energies, 2 runs (24 atoms, 24 k-points): 15 min (bands at 10 k-points) and 95 min (with a search for the band edges over many further k-points) on 16 vCPUs (Intel Xeon).", "Together these used 42 vCPU-hours."]}}